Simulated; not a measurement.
{"material": "amorphous Si₈₀Y₁₄Mg₆ oxynitride with 50% N", "nominal_atomic_percent": {"Mg": 2.4, "N": 29.97, "O": 29.97, "Si": 32.05, "Y": 5.61}, "how_its_cells_were_made": "The learned potential PET-MAD-S 1.6 cooled 6 melts of about 99 atoms (starting temperature 3700 to 4300 K) at 81 to 95 K/ps, with its pressure corrected to DFT's, to 45% of their starting temperature, and then to 300 K in a few ps. VASP, in r²SCAN+rVV10 without spin, then relaxed each glass's atoms and volume at 0 K. Springs kept the hot anions from pairing. So fast a quench leaves more disorder than a real glass has, and the composition may really crystallise or unmix.", "cell": "Number 6 of 6. One cell's values scatter about the glass's.", "atoms_in_the_cell": {"Mg": 2, "N": 30, "O": 30, "Si": 32, "Y": 6}, "structure": {"method": "A learned potential's quench, last relaxed in r²SCAN+rVV10 by our DFT code.", "cubic_cell_side_angstrom": 10.672, "positions_angstrom": {"Mg": [[10.23, 8.7, 4.77], [2.6, 0.06, 10.13]], "N": [[2.54, 0.55, 1.78], [8.72, 1.93, 6.21], [7.12, 4.92, 1.85], [5.35, 2.86, 0.98], [5.31, 5.46, 5.7], [2.02, 6.62, 7.77], [4.53, 8.23, 5.31], [8.87, 6.07, 3.86], [6.76, 7.58, 6.76], [0.56, 2.82, 1.76], [7.95, 2.11, 1.24], [4.68, 5.85, 8.24], [0.77, 4.4, 10.07], [5.17, 0.04, 2.94], [6.67, 10.12, 5.5], [3.02, 0.01, 4.82], [9.54, 2.81, 3.63], [6.88, 4.03, 9.94], [6.01, 6.45, 3.42], [7.91, 0.72, 3.83], [1.48, 2.16, 4.59], [7.6, 5.51, 7.69], [2.94, 3.81, 8.43], [9.72, 0.65, 8.37], [8.7, 7.5, 1.15], [5.93, 7.55, 0.73], [5.13, 9.4, 7.87], [7.19, 3.92, 4.61], [0.48, 8.87, 7.94], [9.73, 7.15, 6.48]], "O": [[4.68, 3.7, 3.67], [7.46, 9.84, 0.4], [1.32, 4.5, 3.61], [2.72, 4.61, 6.04], [3.25, 6.31, 4.11], [10.37, 5.49, 1.71], [0.66, 2.69, 7.82], [7.21, 8.98, 2.87], [3.68, 1.09, 8.31], [2.46, 8.7, 9.97], [9.63, 4.35, 5.8], [4.44, 5.34, 1.49], [9.8, 0.45, 1.87], [4.51, 10.23, 10.23], [8.56, 7.82, 8.95], [2.88, 8.95, 3.15], [1.01, 0.38, 6.49], [9.33, 9.96, 6.08], [1.61, 8.42, 5.61], [5.05, 2.82, 6.24], [0.78, 6.17, 5.24], [8.98, 3.24, 8.62], [1.96, 1.97, 10.25], [0.37, 10.3, 4.02], [9.07, 5.51, 9.92], [2.95, 3.3, 1.77], [10.6, 7.85, 3.04], [6.14, 1.19, 9.17], [0.15, 7.43, 10.29], [0.43, 10.02, 10.43]], "Si": [[6.58, 10.24, 3.74], [4.81, 6.65, 4.6], [4.96, 0.15, 8.72], [9.24, 7.06, 10.24], [0.31, 4.27, 0.91], [4.44, 3.79, 2.04], [7.33, 5.29, 3.53], [8.11, 4.56, 9.02], [3.08, 5.35, 7.67], [5.52, 3.85, 5.1], [3.01, 8.92, 4.86], [3.51, 10.57, 3.09], [9.6, 6.74, 2.42], [0.93, 7.5, 6.93], [5.83, 6.17, 1.71], [9.83, 5.87, 5.31], [8.83, 1.56, 2.62], [8.25, 7.13, 7.47], [2.1, 5.34, 4.72], [7.26, 8.48, 1.29], [0.57, 3.03, 3.51], [5.78, 8.94, 6.39], [8.68, 3.21, 5.06], [10.47, 10.29, 7.32], [2.04, 2.1, 1.26], [1.36, 0.54, 4.89], [6.98, 3.5, 0.86], [9.7, 2.17, 7.68], [0.89, 8.68, 9.58], [6.0, 6.02, 7.16], [8.16, 0.41, 5.53], [1.52, 3.28, 9.15]], "Y": [[5.04, 3.19, 9.12], [2.89, 2.3, 6.53], [0.75, 9.61, 1.98], [4.47, 7.88, 9.53], [9.04, 0.57, 10.47], [5.85, 0.69, 0.89]]}}, "density": {"method": "The volume that VASP's r²SCAN+rVV10 gave after the learned potential's quench.", "known_error": "It was 4% from the measured density (root mean square) in 45 oxide glasses and dense films.", "g_per_cm3": 3.25}, "thermal_conductivity": {"method": "Calculated by the harmonic theory of Allen and Feldman, in r²SCAN+rVV10 without spin, by our plane-wave PAW DFT code. That relaxed the cell's atoms again at its volume, to 0.003 eV/Å, and found its force constants by perturbation theory, at 500 eV and Γ. They were interpolated to 4×4×4 wavevectors, with the long-ranged forces of the Born charges. A mode's diffusivity sums its couplings to the others by the heat flux, and we gave that sum's delta function a Gaussian's standard deviation of 1.6 meV, which is four spacings of the lower half of the modes. The modes have Bose–Einstein statistics, and the structure is frozen at every temperature. Anharmonicity, the long free paths of sound waves, any electrons' heat and a film's interfaces are left out.", "known_error": "It usually reads low, and it failed its check on films. For about 55 bulk oxide glasses at room temperature, it gave a median 0.8 of the measured value, and 0.65 to 1.1 for eight in ten. About a quarter of those were measured as diffusivities, which we multiplied by our own heat capacities. For 19 oxide and nitride films the median was 0.8 too, but that range was 0.5 to 1.6, and it predicted the changes between one laboratory's films no better than assuming none. In–Zn and In–Ga–Zn oxides read 0.45 to 0.75, and no oxide of Hf or Zr could be checked. Other temperatures are nearly unchecked, and the cold values can be much lower still, as Si₃N₄'s was at 100 K.", "at_300_k_w_per_m_k": 1.01, "along_x_y_and_z_at_300_k_w_per_m_k": [1.03, 1.04, 0.957], "by_temperature_w_per_m_k": {"100 K": 0.421, "150 K": 0.639, "200 K": 0.8, "250 K": 0.92, "300 K": 1.01, "400 K": 1.13, "500 K": 1.2, "600 K": 1.25}}, "dielectric_response": {"method": "Perturbation theory in r²SCAN+rVV10 by our DFT code, on a shifted 2×2×2 mesh, with the ions' part from the harmonic modes at Γ. One soft mode can dominate that part in a cell.", "known_error": "These weren't themselves checked against measurements. In 356 oxide cells both constants were a median 2% above those of a method in VASP, whose static constant erred by about 25% against measured oxides. That one was 1.6 to 1.8 times too high for five of nine films with much La or Zr, and only 0.4 to 0.6 of the four highest measured constants, those of Nb₂O₅, SrTa₂O₆, LaLuO₃ and a bismuth borate.", "electronic_dielectric_constant": 3.44, "static_dielectric_constant": 9.52, "mean_born_charges_e": {"Mg": 2.15, "N": -2.33, "O": -1.99, "Si": 3.23, "Y": 3.63}}, "run_times": ["r²SCAN+rVV10 relaxation, perturbation theory with a field and Allen–Feldman sums in our DFT code (100 atoms): 371 s on 16 vCPUs (AMD EPYC)."]}